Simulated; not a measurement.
{"series": "Knocking Cl, kicked with any ligands of its own, off bare Si(100), with buckled dimers (p(2×2)), along the normal, after a modification (8 in the cell, or 6.8 per nm²)", "what_changes": "the modifier, and with it the site", "about": "These values are gathered from the members' own records, and the series may have further members that aren't given here. A pair of members is compared in the methods that have both. The methods disagree on it if two put it in opposite orders, each by more than any stated margin, and it's otherwise too close to tell if one is within that margin. Signs are counted likewise. A percentage is null where the mean size is within the margin. Agreement between methods doesn't show that they're right.", "quantities": [{"quantity": "the least kick that takes it off, in eV", "methods_and_checks": ["Molecular dynamics in r²SCAN in VASP, on few k-points, with each threshold found to within 3%. Where surfaces are compared, each has one site, chosen for its few bonds to the host, and beside a foreign atom if any is. It needn't be the easiest site. A group's atoms all get the same velocity, and the threshold for a recoil of just one of them could be quite different. A sample was searched again in other functionals. Three thresholds in r²SCAN were checked against electron-beam damage. A threshold's largest part is the energy to free an atom, which was checked by 24 elements' cohesive energies, without zero-point or spin–orbit terms. In r²SCAN those are a mean of 0.36 eV (6%) off, and the differences between elements 0.51 eV (25%), of which 94% have the right sign. The three thresholds meet the marks that were set beforehand, but those differences miss theirs, of 20%, so a comparison between elemental solids is rough."], "members": [{"member": "added Cl: Cl from atom 72, with 1 bond to Si", "r²SCAN": 5.02}, {"member": "added HCl: Cl from atom 53, with 1 bond to Si", "note": "Cl₃Si leaves.", "r²SCAN": 4.69}]}, {"quantity": "the frozen removal energy, in eV", "methods_and_checks": ["In VASP, on few k-points. The energy to take the kicked atoms far away with every atom frozen, theirs and the slab's, as single points on the r²SCAN structure. The slab and the free atoms are each neutral, and each the lowest that a few starting spins led to. The other methods start from r²SCAN's electronic states, and only rVV10 has long-range dispersion. Nothing relaxes, so it's more than a desorption energy. It can't be measured."], "members": [{"member": "added Cl: Cl from atom 72, with 1 bond to Si", "r²SCAN": 4.07, "r²SCAN+rVV10": 4.19, "PBEsol": 4.33, "RPBE": 3.78, "HSE06": 4.06}, {"member": "added HCl: Cl from atom 53, with 1 bond to Si", "r²SCAN": 4.43, "r²SCAN+rVV10": 4.53, "PBEsol": 4.69, "RPBE": 4.13, "HSE06": 4.42}], "agreement": {"margin": 0.1, "all methods": {"on_each_member's_sign": {"agree": 2, "disagree": 0}, "on_each_pair's_order": {"agree": 1, "disagree": 0}}, "r²SCAN+rVV10 against r²SCAN": {"on_each_member's_sign": {"agree": 2, "disagree": 0}, "on_each_pair's_order": {"agree": 1, "disagree": 0}, "mean_difference": 0.11, "mean_absolute_difference_as_percent_of_the_mean_size": 2.6, "mean_absolute_difference_in_changes_between_members_as_percent_of_their_mean_size": 5.6}, "PBEsol against r²SCAN": {"on_each_member's_sign": {"agree": 2, "disagree": 0}, "on_each_pair's_order": {"agree": 1, "disagree": 0}, "mean_difference": 0.26, "mean_absolute_difference_as_percent_of_the_mean_size": 6.1, "mean_absolute_difference_in_changes_between_members_as_percent_of_their_mean_size": 0.0}, "RPBE against r²SCAN": {"on_each_member's_sign": {"agree": 2, "disagree": 0}, "on_each_pair's_order": {"agree": 1, "disagree": 0}, "mean_difference": -0.295, "mean_absolute_difference_as_percent_of_the_mean_size": 6.9, "mean_absolute_difference_in_changes_between_members_as_percent_of_their_mean_size": 2.8}, "HSE06 against r²SCAN": {"on_each_member's_sign": {"agree": 2, "disagree": 0}, "on_each_pair's_order": {"agree": 1, "disagree": 0}, "mean_difference": -0.01, "mean_absolute_difference_as_percent_of_the_mean_size": 0.2, "mean_absolute_difference_in_changes_between_members_as_percent_of_their_mean_size": 0.0}}}]}